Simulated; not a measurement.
{"formula": "Na2Cd(SeO4)2·2H2O", "space_group": "P2_1/c", "property": "orbital make-up of the electronic states", "method": {"name": "r²SCAN, with Löwdin's projections of the states", "program": "our DFT code", "known_error": "In our tests on 61 crystals, our DFT code and VASP agreed within 0.05 eV on a centre and 1 point on a share nine times in ten, but another choice of orbitals often changes a share by 10 to 60% of itself, and typically moves a centre by 0.1 eV, or by 0.3 for an early metal's d and 0.7 for a metal's p."}, "notes": ["Our DFT code projects the states on free atoms' orbitals, made orthogonal by Löwdin's method, and our own script averages over energy, so counts and shares are approximate.", "A shell's centre is the mean energy of the middle 80% of its filled states, over all its element's atoms, and its marks are the means around their 10% and 90% points. Its count includes its share of the bonds, so a formally empty shell has one too.", "What a shell has below the lowest energy that is counted, as in the 2s bands of N, O and F, is left out, so its count can be short.", "In our tests against measurement (in arXiv:1505.05245 and arXiv:2007.11150), r²SCAN put the d states of Zn and Cd 1.6 to 3.2 eV too high.", "Energies are from the valence-band top, and states are counted down to −12 eV, or −17 for Cd 4d. A shell may have gaps between its marks, so its centre is a mean and needn't be a level. Weight in a distant band can pull a mark far out, and the centre too.", "The shares of the highest filled and the lowest empty state are means over any states that are degenerate with them. Those within 0.3 eV can differ, since a flatter band nearby can outweigh that state.", "These states are calculated without spin–orbit coupling, which would split Se 4p.", "The remaining notes are on the crystal's structure and ground state.", "The gap in r²SCAN is typically 20 to 30% too narrow, by our tests."], "caution": "Some of these results are doubtful; see the notes after them.", "values": {"filled_shells": {"Cd 4d": {"electrons_per_atom": 9.9, "centre_eV": -5.66, "lower_mark_eV": -6.5, "upper_mark_eV": -3.6}, "H 1s": {"electrons_per_atom": 0.4, "centre_eV": -6.68, "lower_mark_eV": -7.6, "upper_mark_eV": -3.9}, "Se 4p": {"electrons_per_atom": 1.4, "centre_eV": -5.07, "lower_mark_eV": -6.2, "upper_mark_eV": -3.3}, "O 2p": {"electrons_per_atom": 5.0, "centre_eV": -2.34, "lower_mark_eV": -6.3, "upper_mark_eV": -0.4}}, "shares_within_0.3_eV_of_the_valence_band_top_percent": {"O 2p": 95, "Cd 4d": 4, "the rest": 1}, "shares_within_0.3_eV_of_the_conduction_band_bottom_percent": {"O 2p": 22, "H 1s": 3, "the rest": 75}, "shares_of_the_highest_filled_state_percent": {"O 2p": 94, "Cd 4d": 5, "the rest": 1}, "shares_of_the_lowest_empty_state_percent": {"O 2p": 19, "H 1s": 4, "the rest": 77}}, "structure": {"cell": {"a": 5.96, "b": 13.264, "c": 5.804, "beta": 106.1}, "sites": [["Na", "4e", 0.422, 0.1221, 0.7565], ["Cd", "2a", 0, 0, 0], ["H", "4e", 0.1015, 0.2097, -0.003], ["H", "4e", 0.3129, 0.16, 0.182], ["Se", "4e", 0.2369, 0.6188, 0.0719], ["O", "4e", 0.023, 0.1694, 0.4908], ["O", "4e", 0.1966, 0.1476, 0.0271], ["O", "4e", 0.2553, 0.5397, 0.8564], ["O", "4e", 0.2905, 0.5541, 0.3261], ["O", "4e", 0.4461, 0.7019, 0.0902]], "relaxed_in": "r²SCAN", "starting_structure": "a measured one from the Crystallography Open Database"}, "ground_state": {"method": "r²SCAN", "program": "our DFT code", "energy_above_hull_meV_per_atom": 0, "magnetic_order": "none"}, "notes_on_the_results": {"notes": ["The rest of the states lies in shells that aren't named, such as most elements' outer s, or in no orbital, as between the atoms. At the conduction-band bottom it is so large that the named shells are a poor description. Most metals' empty p shells aren't projected on, so their neighbours' counts and shares take in part of that weight."]}, "run_times": {"this_property": ["Our DFT code, r²SCAN single point with density of states (38 atoms, 75 k-points, 500-point k-mesh for the density of states): 84 s on 16 vCPUs (AMD EPYC)."]}}